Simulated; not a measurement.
{"material": "amorphous La₅₀Nb₂₅Ta₂₅ oxide", "family": "optical oxide films and glasses", "design": {"base": "La", "second": "Nb", "second_percent": 25, "third": "Ta", "third_percent": 25, "fourth": null, "fourth_percent": 0}, "nominal_atomic_percent": {"La": 16.67, "Nb": 8.33, "O": 66.67, "Ta": 8.33}, "method": "The learned potential PET-MAD-S 1.6 cooled 6 melts of about 96 atoms (starting temperature 4200 to 4500 K) at 93 to 99 K/ps, with its pressure corrected to DFT's, to 45% of their starting temperature, and then to 300 K in a few ps. r²SCAN+rVV10 then relaxed each glass's atoms and volume at 0 K. Springs kept the hot anions from pairing. So fast a quench leaves more disorder than a real glass has, and the composition may really crystallise or unmix. VASP then calculated the cells in r²SCAN+rVV10 at one k-point, without spin. A cell counts as relaxed if no force is over 0.15 eV/Å. A learned potential proposes how the ions follow a strain or a field, and directions in which it slides are pinned. That can leave one cell's modulus a fifth too high. The moduli are Voigt's averages, an upper bound. Neighbours are counted within 1.32 times the cation's usual distance to its three nearest anions, and their means are over the cations. The mean bond length averages each kind of bond's median. The formation energy is from the elements' crystals and molecules, whose runs had their own cutoff and k-meshes, with no correction. The electrons' responses are plain r²SCAN's. The spectrum is of independent electrons on a finer mesh, with the empty bands raised by HSE06's shift. Tauc's line is fitted where α is 30,000 to 200,000 per cm, and no gap is given where it ends well below the cells' lowest transitions. The index is at 633 nm, from ε∞ in a finite field, with that spectrum's dispersion.", "check_against_measurements": {"summary": "Against measurements on dense films and bulk glasses of oxides and oxynitrides, this method's mean error, and its root-mean-square error in a change, were: density 1% low and 5% (45 cases); Young's modulus 18% low and 21% (29 cases); index 1% high and 3% (34 cases); dielectric constant κ 3% low and 37% (76 cases); Tauc gap 13% low and 23% (31 cases, and 1 with no value). Over amorphous materials of all sorts, they were 1% high and 2% for 50 bond lengths, and 1% high and 13% for 53 coordination numbers. No formation energy or thermal conductivity was compared.", "properties": {"density": {"bar": "met", "least_change_taken_as_resolved": "12%"}, "Young's modulus": {"bar": "missed, with an error in a change of 21% (23% among films), against a bar of 11% and 64% for predicting no change", "least_change_taken_as_resolved": "26%"}, "refractive index": {"bar": "missed, with an error in a change of 4.1% among films, against a bar of 3.5% and 19% for predicting no change", "least_change_taken_as_resolved": "7%"}, "dielectric constant κ": {"bar": "missed, with an error in a change of 37% (45% among films), against a bar of 15% and 90% for predicting no change", "least_change_taken_as_resolved": "57%"}, "Tauc gap": {"bar": "missed, with an error in a change of 23%, against a bar of 9% and 39% for predicting no change", "least_change_taken_as_resolved": "26%"}, "mean bond length": {"bar": "missed, with an error in a change of 2.7% among films, against a bar of 2% and 22% for predicting no change", "least_change_taken_as_resolved": "4%"}, "mean coordination number": {"bar": "missed, with an error in a change of 13% (15% among films), against a bar of 10% and 69% for predicting no change", "least_change_taken_as_resolved": "17%"}}}, "known_limit": "In the comparison with measurements, five of nine films with much La or Zr had a calculated κ of 1.6 to 1.8 times the measured one, though two of LaLuO₃ had a third too little. So a rise in κ that comes from adding either may not be real.", "density_g_per_cm3": {"mean": 6.373, "standard_error": 0.051, "cells": 6}, "youngs_modulus_gpa": {"mean": 84.554, "standard_error": 5.315, "cells": 6}, "refractive_index": {"mean": 2.08, "standard_error": 0.015, "cells": 4}, "static_dielectric_constant": {"mean": 20.608, "standard_error": 0.831, "cells": 4}, "tauc_gap_ev": {"mean": 4.845, "standard_error": 0.054, "cells": 4}, "mean_coordination": {"mean": 6.536, "standard_error": 0.036, "cells": 6}, "mean_bond_length_angstrom": {"mean": 2.282, "standard_error": 0.006, "cells": 6}, "formation_energy_ev_per_atom": {"mean": -3.408, "standard_error": 0.007, "cells": 6}, "reuss_lower_bound_on_youngs_modulus_gpa": 77.416, "neighbours": {"La": {"O": {"number": 7.646, "median_distance_angstrom": 2.515}}, "Nb": {"O": {"number": 5.312, "median_distance_angstrom": 1.943}}, "O": {"La": {"number": 1.911, "median_distance_angstrom": 2.515}, "Nb": {"number": 0.664, "median_distance_angstrom": 1.943}, "Ta": {"number": 0.693, "median_distance_angstrom": 1.966}}, "Ta": {"O": {"number": 5.542, "median_distance_angstrom": 1.966}}}, "spectrum": {"note": "Near and below the gap it includes the defect states that so fast a quench leaves.", "photon_energy_ev": [3.8, 4.3, 4.8, 5.3, 5.8, 6.3, 6.8, 7.3, 7.8], "epsilon_2": [0.0, 0.0, 0.05, 0.42, 1.756, 3.289, 4.751, 5.288, 5.006]}, "notes_on_the_results": {"remarks": ["HSE06's highest filled and lowest empty levels at Γ, which may be a defect's, lie 4.89, 4.53, 4.64, 4.70 eV apart in the cells. It puts the six levels on each side of the gap 1.10 eV further apart, on average, than r²SCAN does.", "Tauc's line is fitted to the cells' mean r²SCAN spectrum of independent electrons, raised by that much, where α is 30,000 to 200,000 cm⁻¹. α first reaches 10,000 cm⁻¹ at 4.95 eV and 100,000 cm⁻¹ at 5.55 eV.", "The cells' own indices are 2.048, 2.081, 2.119, 2.070, and those cells' mean density is 6.363 g/cm³."]}, "run_times": ["melt and quench on the learned potential PET-MAD-S 1.6 (with VASP's single points, to correct its pressure), 6 runs (96 atoms): 4,579 to 12,215 s each on 4 vCPUs (AMD EPYC, Intel Xeon).", "r²SCAN+rVV10 relaxation in VASP, 6 runs (96 atoms): 1,414 to 3,035 s each on 16 vCPUs (AMD EPYC, Intel Xeon).", "r²SCAN response to a field in VASP, 4 runs (96 atoms): 3,461 to 5,443 s each on 16 vCPUs (AMD EPYC, Intel Xeon).", "r²SCAN+rVV10 force constants in VASP, 4 runs (96 atoms): 636 to 1,487 s each on 16 vCPUs (AMD EPYC, Intel Xeon).", "r²SCAN+rVV10 elastic constants in VASP, 6 runs (96 atoms): 1,183 to 3,279 s each on 16 vCPUs (AMD EPYC, Intel Xeon).", "HSE06 levels in VASP, 4 runs (96 atoms): 460 to 683 s each on 16 vCPUs (AMD EPYC).", "r²SCAN optical spectrum in VASP, 4 runs (96 atoms): 1,153 to 1,601 s each on 16 vCPUs (AMD EPYC).", "r²SCAN response to a field in VASP (again, by damped steps, as the Born charges had missed their sum rule) (96 atoms): 5,849 s on 16 vCPUs (AMD EPYC)."]}